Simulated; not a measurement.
{"series": "Loss of a proton from Ta(V) with 1 × glycinate, at a net charge of q", "what_changes": "the net charge q, by protons", "about": "These values are gathered from the members' own records, and the series may have further members that aren't given here. A pair of members is compared in the methods that have both. The methods disagree on it if two put it in opposite orders, each by more than any stated margin, and it's otherwise too close to tell if one is within that margin. Signs are counted likewise. A percentage is null where the mean size is within the margin. Agreement between methods doesn't show that they're right.", "quantities": [{"quantity": "pKa, with 12 outer waters", "methods_and_checks": ["Single points in def2-TZVPD and SMD water, with any CCSD(T) in a local approximation (DLPNO) and near its basis limit, on B3LYP-D4's structures and vibrations of the lowest forms that a learned potential proposed, at 25 °C. Any CCSD(T) has ωB97M-V's outer waters. All methods share their arrangements, which scatter by about 6 kJ/mol a solute, so small differences between members may be chance. Against 183 pKa values of complexes and oxoacids that were measured, or follow from measured constants, ωB97M-V's values with 12 outer waters were 1.6 powers of ten off on average (26% of their mean size), with a mean error of −0.3. The other methods' average misses were: PBE0-D3(BJ) 2.2, r²SCAN-D4 2.6, CCSD(T) 2.1 (on 81). Between like-charged cases that differ only in the ion or the ligand, the 1548 changes were off by 55% of their measured mean size, and 90% of the 1221 of a power of ten or more had the right sign. Within one oxidation state, the 563 changes were off by 80% of their measured mean size, and 85% of the 362 of a power of ten or more had the right sign. The check of ωB97M-V, whose marks were 2 powers of ten, 50% and 85%, was missed. ", "The local approximation can err more for a metal's oxo ions than for other species. On seven such reactions it was within 0.04 eV of canonical CCSD(T) for four, and off by 1.0, 2.2 and 2.3 powers of ten for the rest, the last being for HMnO₄'s pKa with no outer waters, which it puts at −2.0 against the canonical −4.3 (about 50% off)."], "members": [{"member": "q = 0", "note": "[TaO(C₂H₄NO₂)(OH)₂(H₂O)] ⇌ [TaO(C₂H₄NO₂)(OH)₃]⁻ + H⁺.", "ωB97M-V": 6.4, "PBE0-D3(BJ)": 5.7, "r²SCAN-D4": 5.2, "CCSD(T)": 8.1}, {"member": "q = −1", "note": "[TaO(C₂H₄NO₂)(OH)₃]⁻ + H₂O ⇌ [TaO(C₂H₄NO₂)(OH)₄]²⁻ + H⁺.", "ωB97M-V": 11.3, "PBE0-D3(BJ)": 11.2, "r²SCAN-D4": 10.4, "CCSD(T)": 12.6}], "agreement": {"margin": 0.5, "all methods": {"on_each_member's_sign": {"agree": 2, "disagree": 0}, "on_each_pair's_order": {"agree": 1, "disagree": 0}}, "PBE0-D3(BJ) against ωB97M-V": {"on_each_member's_sign": {"agree": 2, "disagree": 0}, "on_each_pair's_order": {"agree": 1, "disagree": 0}, "mean_difference": -0.4, "mean_absolute_difference_as_percent_of_the_mean_size": 4.5, "mean_absolute_difference_in_changes_between_members_as_percent_of_their_mean_size": 12.2}, "r²SCAN-D4 against ωB97M-V": {"on_each_member's_sign": {"agree": 2, "disagree": 0}, "on_each_pair's_order": {"agree": 1, "disagree": 0}, "mean_difference": -1.05, "mean_absolute_difference_as_percent_of_the_mean_size": 11.9, "mean_absolute_difference_in_changes_between_members_as_percent_of_their_mean_size": 6.1}, "CCSD(T) against ωB97M-V": {"on_each_member's_sign": {"agree": 2, "disagree": 0}, "on_each_pair's_order": {"agree": 1, "disagree": 0}, "mean_difference": 1.5, "mean_absolute_difference_as_percent_of_the_mean_size": 16.9, "mean_absolute_difference_in_changes_between_members_as_percent_of_their_mean_size": 8.2}}}, {"quantity": "pKa, with no outer waters", "methods_and_checks": ["Single points in def2-TZVPD and SMD water, with any CCSD(T) in a local approximation (DLPNO) and near its basis limit, on B3LYP-D4's structures and vibrations of the lowest forms that a learned potential proposed, at 25 °C. Each species' form was chosen by ωB97M-V, allowing for outer waters, and so needn't be its lowest without them, or in another method. Against 184 pKa values of complexes and oxoacids that were measured, or follow from measured constants, ωB97M-V's values with no outer waters were 3.7 powers of ten off on average (61% of their mean size), with a mean error of −1.6. The other methods' average misses were: PBE0-D3(BJ) 3.7, r²SCAN-D4 3.6, LC-ωPBE-D3(BJ) 3.8, CCSD(T) 4.3 (on 98). Between like-charged cases that differ only in the ion or the ligand, the 1583 changes were off by 91% of their measured mean size, and 87% of the 1256 of a power of ten or more had the right sign. Within one oxidation state, the 564 changes were off by 118% of their measured mean size, and 85% of the 363 of a power of ten or more had the right sign. The check of ωB97M-V, whose marks were 2 powers of ten, 50% and 85%, was missed. ", "The local approximation can err more for a metal's oxo ions than for other species. On seven such reactions it was within 0.04 eV of canonical CCSD(T) for four, and off by 1.0, 2.2 and 2.3 powers of ten for the rest, the last being for HMnO₄'s pKa with no outer waters, which it puts at −2.0 against the canonical −4.3 (about 50% off)."], "members": [{"member": "q = 0", "note": "[TaO(C₂H₄NO₂)(OH)₂(H₂O)] ⇌ [TaO(C₂H₄NO₂)(OH)₃]⁻ + H⁺.", "ωB97M-V": 4.1, "PBE0-D3(BJ)": 7.2, "r²SCAN-D4": 6.0, "LC-ωPBE-D3(BJ)": 6.8, "CCSD(T)": 7.4}, {"member": "q = −1", "note": "[TaO(C₂H₄NO₂)(OH)₃]⁻ + H₂O ⇌ [TaO(C₂H₄NO₂)(OH)₄]²⁻ + H⁺.", "ωB97M-V": 15.2, "PBE0-D3(BJ)": 18.1, "r²SCAN-D4": 16.1, "LC-ωPBE-D3(BJ)": 18.5, "CCSD(T)": 18.2}], "agreement": {"margin": 0.5, "all methods": {"on_each_member's_sign": {"agree": 2, "disagree": 0}, "on_each_pair's_order": {"agree": 1, "disagree": 0}}, "PBE0-D3(BJ) against ωB97M-V": {"on_each_member's_sign": {"agree": 2, "disagree": 0}, "on_each_pair's_order": {"agree": 1, "disagree": 0}, "mean_difference": 3.0, "mean_absolute_difference_as_percent_of_the_mean_size": 31.1, "mean_absolute_difference_in_changes_between_members_as_percent_of_their_mean_size": 1.8}, "r²SCAN-D4 against ωB97M-V": {"on_each_member's_sign": {"agree": 2, "disagree": 0}, "on_each_pair's_order": {"agree": 1, "disagree": 0}, "mean_difference": 1.4, "mean_absolute_difference_as_percent_of_the_mean_size": 14.5, "mean_absolute_difference_in_changes_between_members_as_percent_of_their_mean_size": 9.0}, "LC-ωPBE-D3(BJ) against ωB97M-V": {"on_each_member's_sign": {"agree": 2, "disagree": 0}, "on_each_pair's_order": {"agree": 1, "disagree": 0}, "mean_difference": 3.0, "mean_absolute_difference_as_percent_of_the_mean_size": 31.1, "mean_absolute_difference_in_changes_between_members_as_percent_of_their_mean_size": 5.4}, "CCSD(T) against ωB97M-V": {"on_each_member's_sign": {"agree": 2, "disagree": 0}, "on_each_pair's_order": {"agree": 1, "disagree": 0}, "mean_difference": 3.15, "mean_absolute_difference_as_percent_of_the_mean_size": 32.6, "mean_absolute_difference_in_changes_between_members_as_percent_of_their_mean_size": 2.7}}}]}